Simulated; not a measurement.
{"formula": "NdPtIn", "space_group": "P-62m", "property": "orbital make-up of the electronic states", "method": {"name": "r²SCAN, with Löwdin's projections of the states", "program": "our DFT code", "known_error": "In our tests on 61 crystals, our DFT code and VASP agreed within 0.05 eV on a centre and 1 point on a share nine times in ten, but another choice of orbitals often changes a share by 10 to 60% of itself, and typically moves a centre by 0.1 eV, or by 0.3 for an early metal's d and 0.7 for a metal's p."}, "notes": ["Our DFT code projects the states on free atoms' orbitals, made orthogonal by Löwdin's method, and our own script averages over energy, so counts and shares are approximate.", "A shell's centre is the mean energy of the middle 80% of its filled states, over all its element's atoms, and its marks are the means around their 10% and 90% points. Its count includes its share of the bonds, so a formally empty shell has one too.", "Energies are from the Fermi level, and states are counted down to −12 eV, or −17 for Nd 5d, In 5s and In 5p. A shell may have gaps between its marks, so its centre is a mean and needn't be a level. Weight in a distant band can pull a mark far out, and the centre too.", "Densities of states are of both spins, and are converged to about 5%, except beside narrow peaks and in dips. Those at the Fermi level are averaged over about 0.1 eV, so beside a steep edge they take in its tail.", "The rest of the states lies in shells that aren't named, such as most elements' outer s, or in no orbital, as between the atoms. Most metals' empty p shells aren't projected on, so their neighbours' counts and shares take in part of that weight.", "The d shell of Nd is wide enough to take in part of the neighbours' states, so its weight in the filled states and at the Fermi level can be too high.", "These states are calculated without spin–orbit coupling, which would split In 5p and Pt 5d.", "The remaining notes are on the crystal's structure and ground state.", "Nd is calculated as trivalent, with its 4f electrons held in the core, so their moment and levels are left out. Its PAW file is pslibrary's, regenerated with an added f projector that was set by agreement with VASP.", "The ground state's values with spin–orbit coupling are our DFT code's without it, plus the changes that VASP finds in r²SCAN, since our DFT code can't add it with our PAW files that hold 4f electrons in the core."], "caution": "The crystal's structure or ground state is in some doubt; see the notes after the results.", "values": {"filled_shells": {"Nd 5d": {"electrons_per_atom": 2.2, "centre_eV": -2.52, "lower_mark_eV": -5.5, "upper_mark_eV": -0.2}, "Pt 5d": {"electrons_per_atom": 9.0, "centre_eV": -3.33, "lower_mark_eV": -4.2, "upper_mark_eV": -2.3}, "In 5s": {"electrons_per_atom": 1.2, "centre_eV": -5.8, "lower_mark_eV": -7.9, "upper_mark_eV": -1.8}, "In 5p": {"electrons_per_atom": 2.1, "centre_eV": -2.59, "lower_mark_eV": -5.6, "upper_mark_eV": -0.3}}, "states_at_the_fermi_level_per_eV_per_atom": 0.82, "mean_states_per_eV_per_atom_in_ranges_from_the_fermi_level": {"−1.5 to 0 eV": 0.5, "−0.3 to 0 eV": 0.66, "0 to 0.3 eV": 0.6, "0 to 1.5 eV": 0.44}, "shares_at_the_fermi_level_percent": {"Nd 5d": 43, "In 5p": 36, "Pt 5d": 10, "In 5s": 2, "the rest": 9}, "states_at_the_fermi_level_per_eV_per_atom_of_its_element": {"Nd 5d": 1.04, "Pt 5d": 0.26, "In 5s": 0.037, "In 5p": 0.89}}, "structure": {"cell": {"a": 7.695, "c": 4.044}, "sites": [["Nd", "3f", 0.4113, 0, 0], ["Pt", "1a", 0, 0, 0], ["Pt", "2d", "1/3", "2/3", 0.5], ["In", "3g", 0.7483, 0, 0.5]], "relaxed_in": "r²SCAN", "starting_structure": "a calculated one from the Materials Project"}, "ground_state": {"method": "r²SCAN", "program": "our DFT code", "energy_above_hull_meV_per_atom": 0, "magnetic_order_without_4f_moments": "none"}, "notes_on_the_results": {"notes": ["Within 1.5 eV of the Fermi level the density of states, per eV and atom and averaged over about 0.1 eV, is highest (0.82) at the Fermi level. It stays above half of that from −0.83 to +0.68 eV. Within 1.5 eV of the Fermi level it is lowest (0.24) at the lower end of that range.", "The remaining notes are on the crystal's structure and ground state.", "Learned potentials relaxed some other structures of this formula and put them higher, and DFT didn't calculate them, so one may still be lower."]}, "run_times": {"this_property": ["Our DFT code, r²SCAN single point with density of states (9 atoms, 324 k-points, 1,600-point k-mesh for the density of states): 34 s on 16 vCPUs (AMD EPYC)."]}}